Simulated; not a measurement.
{"material": "amorphous MgAl₂O₄", "defect": "interstitial H", "method": "These results are calculated by density functional theory, in the hybrid HSE06 unless a key names another functional. The film is modelled by 6 periodic cells, with no surface, which were chosen from 8 for a low energy and a wide gap. First the learned potential PET-MAD-S 1.6 quenched them from the melt at about 60 K/ps, with springs to keep hot anions from pairing. r²SCAN then aged each by keeping whichever of over 100 local disturbances lowered it, and r²SCAN+rVV10 relaxed it to zero stress. Plain r²SCAN then relaxed its atoms once more. Each site is a random hollow of a cell. The film only relaxes about the defect, and isn't melted or annealed with it, so an impurity that was there during growth may be bonded otherwise. The search can move the defect by a bond or more, and to another place at each charge. Our plane-wave PAW DFT code relaxed each charge at fixed volume and spin, first in r²SCAN (500 eV) from distorted starts and from the neighbouring charges' structures, and then in HSE06 (450 eV) from the best of those, at the k-point (¼, ¼, ¼), with Γ too for the band edges. Spin–orbit coupling and zero-point motion are left out. Charged cells have Kumagai and Oba's correction, and vertical levels that of Gake et al., both in our own code, with the film's dielectric constants from perturbation theory in r²SCAN, at Γ in one to three of its cells.", "known_error": "In our tests, mostly on vacancies, H and main-group guests in oxides and nitrides, a site's thermodynamic level in HSE06 moved by 0.05 eV in VASP at the same structures (root mean square), by 0.2 in a cell four times as large, and by 0.2 with 60% more starts, which moved a mean of six sites by 0.1. Most hardly moved, and a few by 1 eV or more. Those starts moved HSE06's vertical levels by 0.4 eV, and formation energies in both HSE06 and r²SCAN by 0.2, apart from two sites in Si₃N₄. Where we compared them, HSE06's gaps of such cells lay from about 1.5 eV under measured ones (SiO₂ and AlN) to about 1 over (Nb₂O₅), so whether a level near an edge is in a real film's gap isn't settled.", "check_against_measurements": "In HSE06, eleven vertical levels in amorphous oxides were 0.9 eV from measured absorption, photoemission and detrapping energies (root mean square), which misses our bar of 0.6, though an absorption also has the attraction that these leave out. The error in a change was 1.2 eV, against 2.1 for predicting none. HSE06's thermodynamic levels in two silicate glasses failed against redox potentials in melts: under 80% of pairs were in order, and changes were worse than predicting none. A melt compensates each charge and these cells don't, and the errors follow the defect's charge, by about 1 eV for each unit.", "definitions": "A level is the Fermi level at which two relaxed charges are equal in energy, whatever barrier lies between them. A vertical level keeps the atoms of its first charge, and has no attraction between electron and hole. Each method's edges are its own highest filled and lowest empty levels of the same cell with nothing added. They can be tail states, and they and the film's own traps can lie on the miscoordinated atoms that a fast quench leaves. U is the level at which a charge gains an electron less that at which it loses one. It is given only at sites where every carrier is on or beside the defect, so its mean needn't be the difference of the mean levels. A carrier counts as spread if under about half of it lies in a sphere of 15 atoms' volume. So small a cell can't hold a shallow, hydrogen-like state. A state with no unpaired electron is spin-restricted. Each method has its own state of each charge, which is the lowest that it found, except that one with a spread carrier has to be 0.7 eV lower to count, and one with a carrier trapped elsewhere 0.5 eV. Charges that weren't tried can be lower, as the film itself can trap further carriers. A bond is any contact within 0.45 Å of the covalent radii's sum that no third atom bridges at over 80°. Formation energies have the Fermi level at the method's own valence edge, and exchange atoms with H₂ molecules. They leave out what the glass itself gained, where undoing the defect shows a gain. An atom's spin or share is that in its Voronoi cell.", "charges_tried": ["+1", "0", "−1"], "site": "2 of 6", "place_angstrom": [8.36, 2.78, 9.43], "the_host_cells_atoms_by_number_of_bonds_in_r2scan": {"Al": {"4": 19, "5": 10, "6": 1}, "Mg": {"4": 4, "5": 9, "6": 2}, "O": {"3": 37, "4": 21, "5": 2}}, "structure_before_relaxing_made_from_the_r2scan_host": {"lattice_angstrom": [[10.56, -0.087, -0.079], [-0.087, 10.398, -0.064], [-0.079, -0.064, 10.537]], "positions_angstrom": {"Al1": [5.94, 4.64, 3.95], "Al2": [5.95, 8.76, 10.22], "Al3": [5.32, 10.09, 2.38], "Al4": [1.57, 4.06, 5.1], "Al5": [8.89, 0.0, 6.68], "Al6": [9.71, 3.0, 6.85], "Al7": [7.87, 10.24, 4.1], "Al8": [3.29, 1.62, 6.0], "Al9": [7.21, 6.09, 9.44], "Al10": [3.18, 3.06, 10.16], "Al11": [3.85, 9.22, 8.39], "Al12": [7.29, 5.31, 6.71], "Al13": [7.19, 7.39, 4.43], "Al14": [5.62, 9.8, 5.71], "Al15": [7.66, 0.69, 9.35], "Al16": [1.58, 4.3, 8.34], "Al17": [3.23, 5.03, 2.87], "Al18": [1.91, 7.24, 1.39], "Al19": [8.94, 4.17, 0.92], "Al20": [9.5, 0.74, 1.58], "Al21": [7.02, 2.3, 2.41], "Al22": [2.99, 9.63, 4.07], "Al23": [2.11, 7.1, 7.51], "Al24": [0.29, 9.25, 0.01], "Al25": [0.28, 5.65, 2.69], "Al26": [8.62, 8.23, 8.34], "Al27": [1.85, 6.88, 4.58], "Al28": [1.07, 2.92, 1.7], "Al29": [1.96, 0.83, 8.61], "Al30": [5.17, 1.2, 8.77], "Mg31": [10.23, 6.02, 9.62], "Mg32": [6.69, 2.31, 6.57], "Mg33": [3.83, 2.1, 2.9], "Mg34": [4.25, 4.38, 7.03], "Mg35": [10.3, 2.08, 9.4], "Mg36": [4.41, 6.1, 9.24], "Mg37": [8.94, 4.28, 4.41], "Mg38": [4.57, 6.79, 5.51], "Mg39": [6.35, 3.65, 9.91], "Mg40": [0.56, 1.37, 4.51], "Mg41": [9.75, 6.82, 6.17], "Mg42": [5.39, 6.77, 1.65], "Mg43": [0.98, 9.42, 6.35], "Mg44": [2.75, 0.15, 0.73], "Mg45": [10.33, 8.89, 3.32], "O46": [0.87, 0.31, 9.89], "O47": [1.13, 6.06, 8.43], "O48": [6.85, 2.01, 8.51], "O49": [5.71, 8.7, 1.39], "O50": [0.41, 5.51, 4.59], "O51": [5.92, 5.77, 0.06], "O52": [4.77, 2.57, 9.85], "O53": [8.52, 5.19, 10.15], "O54": [1.61, 4.31, 2.65], "O55": [6.11, 6.34, 3.42], "O56": [0.61, 6.15, 0.96], "O57": [1.29, 9.89, 4.38], "O58": [5.68, 4.97, 5.69], "O59": [5.03, 10.1, 7.43], "O60": [9.62, 1.39, 7.53], "O61": [6.12, 9.73, 3.87], "O62": [10.45, 3.32, 0.46], "O63": [2.68, 2.33, 1.16], "O64": [8.12, 0.9, 2.69], "O65": [4.63, 2.36, 6.94], "O66": [4.52, 8.06, 9.48], "O67": [2.53, 2.45, 4.56], "O68": [10.39, 3.8, 8.21], "O69": [9.96, 8.0, 9.45], "O70": [9.0, 1.08, -0.07], "O71": [9.61, 8.75, 6.77], "O72": [0.25, 1.66, 2.55], "O73": [1.13, 7.42, 6.07], "O74": [-0.03, 3.13, 5.34], "O75": [9.53, 0.26, 4.97], "O76": [7.96, 9.85, 8.13], "O77": [8.36, 6.48, 7.75], "O78": [3.07, 4.66, 9.46], "O79": [8.13, 3.71, 6.42], "O80": [8.14, 6.05, 5.21], "O81": [3.52, 0.34, 9.36], "O82": [7.22, 0.48, 5.85], "O83": [3.3, 7.98, 4.54], "O84": [6.11, 8.03, 5.73], "O85": [5.53, 1.43, 2.25], "O86": [2.94, 5.44, 4.57], "O87": [2.28, 4.03, 6.73], "O88": [1.94, 0.85, 6.87], "O89": [2.26, 8.82, 7.86], "O90": [4.11, 0.25, 5.17], "O91": [1.86, 2.53, 9.07], "O92": [3.5, 10.23, 2.47], "O93": [10.05, 9.51, 1.48], "O94": [7.49, 3.19, 0.99], "O95": [1.05, 7.36, 3.04], "O96": [9.29, 4.79, 2.52], "O97": [6.24, 5.06, 8.22], "O98": [1.91, 8.72, 0.55], "O99": [3.41, 6.4, 1.8], "O100": [7.15, 3.38, 3.81], "O101": [6.13, 0.09, 10.0], "O102": [7.28, 7.84, 9.6], "O103": [3.73, 6.42, 7.29], "O104": [4.6, 3.99, 2.98], "O105": [8.44, 8.5, 3.86], "H106": [8.36, 2.78, 9.43]}}, "gap_in_hse06_ev": 5.35, "gap_in_r2scan_ev": 4.29, "levels": [{"charges": "+1/0", "above_valence_edge_in_hse06_ev": 4.97, "below_conduction_edge_in_hse06_ev": 0.37, "above_valence_edge_in_r2scan_ev": 4.06, "notes_on_hse06": ["Here a carrier lies mainly on the film's atoms beyond the defect's first neighbours at charge 0, in a trap that the film has anyway or that the defect made."]}, {"charges": "0/−1", "above_valence_edge_in_hse06_ev": 3.83, "below_conduction_edge_in_hse06_ev": 1.52, "above_valence_edge_in_r2scan_ev": 2.94, "notes_on_hse06": ["Here a carrier lies mainly on the film's atoms beyond the defect's first neighbours at charge 0, in a trap that the film has anyway or that the defect made."]}, {"charges": "+1/−1", "above_valence_edge_in_hse06_ev": 4.4, "below_conduction_edge_in_hse06_ev": 0.95, "above_valence_edge_in_r2scan_ev": 3.5}], "vertical_levels": [{"from_charge": "−1", "to_charge": "0", "above_valence_edge_in_hse06_ev": 0.85, "below_conduction_edge_in_hse06_ev": 4.5}], "states_in_hse06": [{"charge": "+1", "unpaired_electrons": 0, "carriers": "on or beside the defect", "lowest_of_the_charges_tried_at_fermi_levels": "below 4.40 eV", "formation_energy_in_hse06_ev": -3.24, "formation_energy_in_r2scan_ev": -2.29, "correction_included_in_hse06_ev": 0.24, "bonds_of_the_added_H": "O at 0.98 Å", "unpaired_electrons_tried_in_either_method": [0], "starts": {"HSE06": 1, "r²SCAN": 21}, "largest_force_ev_per_angstrom": 0.016, "relaxed_positions_of_atoms_that_moved_over_0.15_angstrom": {"Al6": [9.62, 2.9, 6.74], "Al30": [5.19, 1.1, 8.9], "Mg31": [10.32, 6.26, 9.78], "Mg34": [4.08, 4.4, 6.71], "Mg36": [4.5, 6.02, 9.14], "O53": [8.68, 5.14, 10.0], "O65": [4.59, 2.49, 6.71], "O87": [2.11, 4.05, 6.74], "H106": [9.62, 4.32, 8.64]}}, {"charge": "0", "unpaired_electrons": 1, "carriers": "some trapped elsewhere in the film", "formation_energy_in_hse06_ev": 1.74, "formation_energy_in_r2scan_ev": 1.77, "bonds_of_the_added_H": "O at 0.97 Å", "atoms_with_most_spin": [{"atom": "Al10", "spin": 0.41, "from_the_added_atom_angstrom": 4.6, "bonds": "O at 1.73, O at 1.83, O at 1.91, O at 1.96 Å"}, {"atom": "Al17", "spin": 0.14, "from_the_added_atom_angstrom": 6.1, "bonds": "O at 1.74, O at 1.76, O at 1.83, O at 1.83 Å"}], "other_minima": [{"uncorrected_energy_over_this_in_hse06_ev": 0.89, "unpaired_electrons": 1, "carriers": "on or beside the defect"}], "unpaired_electrons_tried_in_either_method": [1], "starts": {"HSE06": 3, "r²SCAN": 19}, "largest_force_ev_per_angstrom": 0.007, "relaxed_positions_of_atoms_that_moved_over_0.15_angstrom": {"Al6": [9.65, 2.92, 6.69], "Al10": [3.21, 3.26, 10.33], "Al17": [3.2, 4.96, 2.72], "Al29": [2.04, 0.95, 8.69], "Al30": [5.16, 1.14, 8.92], "Mg31": [10.39, 6.24, 9.79], "Mg36": [4.58, 6.09, 9.09], "O47": [1.19, 5.98, 8.56], "O52": [4.72, 2.49, 9.98], "O53": [8.72, 5.16, 10.01], "O54": [1.51, 4.24, 2.75], "O63": [2.63, 2.14, 1.22], "O78": [3.38, 4.55, 9.05], "O87": [2.14, 4.05, 6.64], "H106": [9.68, 4.37, 8.56]}}, {"charge": "−1", "unpaired_electrons": 0, "lowest_of_the_charges_tried_at_fermi_levels": "above 4.40 eV", "formation_energy_in_hse06_ev": 5.57, "formation_energy_in_r2scan_ev": 4.7, "correction_included_in_hse06_ev": 0.2, "bonds_of_the_added_H": "Mg at 1.86, Mg at 1.92 Å", "other_minima": [{"uncorrected_energy_over_this_in_hse06_ev": 0.13, "unpaired_electrons": 0}], "unpaired_electrons_tried_in_either_method": [0], "starts": {"HSE06": 2, "r²SCAN": 14}, "largest_force_ev_per_angstrom": 0.009, "relaxed_positions_of_atoms_that_moved_over_0.15_angstrom": {"Al9": [7.2, 6.12, 9.65], "Mg35": [10.05, 2.28, 9.38], "Mg39": [6.62, 3.39, 9.72], "O47": [1.26, 6.04, 8.59], "O48": [6.82, 1.85, 8.36], "O51": [5.87, 5.99, 0.16], "O53": [8.61, 5.57, 10.46], "O68": [10.48, 3.84, 8.09], "O77": [8.52, 6.48, 7.69], "O78": [3.28, 4.59, 9.28], "O94": [7.4, 3.29, 1.08], "O97": [6.41, 5.08, 8.36], "H106": [8.47, 3.36, 9.54]}}]}